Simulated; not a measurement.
{"formula": "CsIn2NpBr6", "space_group": "R3", "property": "relaxed structure and formation energy", "method": {"name": "r²SCAN+rVV10", "program": "dft", "known_error": "On compounds of Pa to Cm in our tests, with or without rVV10, it missed over 50 measured formation enthalpies by 0.07 to 0.08 eV per atom and 147 volumes by 2.2% on average."}, "notes": ["A learned potential took the relaxation's first steps, and DFT finished it. No distortion of lower symmetry was looked for, except any that an order of spins or orbitals brings, so the crystal may be unstable against one.", "The values with spin–orbit coupling rest on a further run, with no atom moved and the spins started along c. All the others leave it out. With Pa to Cm we haven't tested the coupling's effect on the formation energy against measurement, and it can differ much between functionals and between programs.", "The hull is built from a list of measured and predicted phases of these elements, in the same method. Most of those were relaxed by a learned potential and then loosely by DFT, which in a few left the potential's cell as it was.", "In our tests the cohesive energies of Th to Cm missed by up to 1 eV per atom.", "A label such as In1 counts that element's sites, in the structure's order.", "The formation energy is relative to bcc Cs, fcc In, α-Np and solid Br₂.", "Our list of phases has no other structure of this formula, so none was compared.", "A partly filled 5f shell has several states in r²SCAN, and a calculation can end in one that is up to 0.1 eV per atom above the lowest, with another gap and another ranking of the magnetic orders.", "The moments on neptunium are the spins alone, without the orbital moment, which opposes the spin and is usually as large or larger. The real moments on neptunium, and their order, may be quite different, or they may vanish.", "Neptunium has no stable isotope, so this crystal is radioactive.", "r²SCAN+rVV10 can choose the wrong magnetic order, or give one to a crystal that really has none."], "caution": "Some of these results are doubtful; see the notes after them.", "values": {"formation_energy_eV_per_atom": -1.428, "energy_above_hull_meV_per_atom": 80, "cohesive_energy_eV_per_atom": 3.42, "band_gap_eV": 1.92, "gap_is_direct": true, "least_direct_gap_eV": 1.92, "density_g_per_cm3": 4.63, "volume_Å3_per_atom": 38.72, "magnetic_order": "ferromagnetic", "kind_of_order_is_decided_in_this_method": false, "net_moment_μB_per_formula_unit": 4.0, "formation_energy_with_spin_orbit_eV_per_atom": -1.399, "band_gap_with_spin_orbit_eV": 1.86, "dimensions_of_bonding": 3, "is_polar": true, "nearest_neighbours_Å": {"Np–Br": 2.88, "In–Br": 3.1, "Cs–Br": 3.47}, "neighbours": {"Cs": "6 Br (3 at 3.47 and 3 at 3.68 Å)", "In1": "6 Br (3 at 3.25 and 3 at 3.30 Å)", "In2": "6 Br (3 at 3.10 and 3 at 3.43 Å)", "Np": "6 Br (3 at 2.88 and 3 at 2.93 Å) [NpBr₆ octahedron, angles 79 to 103°]", "Br1": "1 Np at 2.88 Å, 2 In at 3.30 and 3.43 Å and 1 Cs at 3.68 Å", "Br2": "1 Np at 2.93 Å, 2 In at 3.10 and 3.25 Å and 1 Cs at 3.47 Å"}, "lowest_mixture_of_other_formulas": [{"formula": "Cs2NpBr5", "space_group": "Pnma", "share_of_atoms": 0.4, "formation_energy_eV_per_atom": -2.046, "structure_is_by_analogy": true}, {"formula": "In2NpBr5", "space_group": "Pnma", "share_of_atoms": 0.4, "formation_energy_eV_per_atom": -1.352, "structure_is_from": "Alexandria"}, {"formula": "InBr", "space_group": "Cmcm", "share_of_atoms": 0.2, "formation_energy_eV_per_atom": -0.741, "structure_is_from": "the Materials Project"}], "energy_above_that_mixture_meV_per_atom": 80}, "structure": {"cell": {"a": 8.374, "c": 19.125}, "sites": [["Cs", "3a", 0, 0, 0], ["In", "3a", 0, 0, 0.2379], ["In", "3a", 0, 0, 0.7628], ["Np", "3a", 0, 0, 0.5432], ["Br", "9b", 0.0717, 0.3443, 0.1341], ["Br", "9b", 0.1024, 0.7151, 0.3134]], "relaxed_in": "r²SCAN+rVV10", "before_relaxation": {"source": "a calculated one from the Alexandria database", "space_group": "R3", "cell": {"a": 8.284, "c": 22.007}, "sites": [["Cs", "3a", 0, 0, 0], ["In", "3a", 0, 0, 0.2002], ["In", "3a", 0, 0, 0.7127], ["Np", "3a", 0, 0, 0.5166], ["Br", "9b", 0.0503, 0.3624, 0.113], ["Br", "9b", 0.0862, 0.7066, 0.2699]]}}, "notes_on_the_results": {"notes": ["The crystal's relaxation moved far from the starting structure.", "Through its 6 Br, In1 shares edges with 3 Np, and corners with 6 In (In–Br–In 111 to 146°). Through its 6 Br, In2 shares a face with 1 Np, and corners with 6 In (In–Br–In 111 to 146°) and 3 Np. Through its 6 Br, Np shares a face with 1 In, edges with 3 In, and corners with 3 In. That count leaves out Cs.", "The magnetic order is undecided, since the lowest states are too close to rank with confidence. The spins lie 8.0 Å or more apart and hardly couple, so they would be paramagnetic at all but the lowest temperatures.", "The band gap is direct, at the zone-boundary point k = (0, 0, 1.5). Both edges of the gap belong to the majority spin. The valence bands are as high at Γ, to within 0.01 eV. The conduction bands are as low at the zone-boundary point k = (0, 0.5, 1), to within 0.01 eV. r²SCAN puts the filled 5f levels of neptunium too high and the empty ones too low, so the real gap may be much wider than r²SCAN's, as it was by 1.5 to 2 eV in our tests of three dioxides. Here k is in the reciprocal axes of the conventional cell."]}, "run_times": {"relaxation_and_ground_state": ["The learned potential PET-OMat, first guess at the structure, which DFT may not use (10 atoms): 12 s on 4 vCPUs (Intel Xeon).", "r²SCAN+rVV10 single point, 4 runs (10 atoms, spin-polarised): from 45 s (32 k-points, light settings) to 61 s (3×3×3 k-mesh) on 4 vCPUs, summing to 3.3 min.", "r²SCAN+rVV10 single point, 7 runs (spin-polarised, light settings): from 15 s (10 atoms, 4×4×4 k-mesh) to 1.9 min (20 atoms, 32 k-points) on 16 vCPUs, summing to 5.9 min.", "r²SCAN+rVV10 relaxation, 5 runs (spin-polarised): from 84 s (10 atoms, 3×3×3 k-mesh, 2 steps) to 9.0 min (20 atoms, 64 k-points, 2 steps) on 16 vCPUs (Intel Xeon), summing to 20 min.", "r²SCAN+rVV10 single point with band energies, 3 runs (10 atoms, spin-polarised): from 58 s (16 k-points, bands at 16 k-points) to 2.0 min (128 k-points, bands at 44 k-points) on 16 vCPUs, summing to 4.3 min.", "r²SCAN+rVV10+SOC single point with band energies (10 atoms, 16 k-points, bands at 16 k-points): 1.7 min on 16 vCPUs (Intel Xeon).", "Together these used 8.8 vCPU-hours."]}}